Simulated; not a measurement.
{"formula": "Ho2Ni2In", "space_group": "Cmmm", "property": "Bader charges", "method": {"name": "r²SCAN, with Bader's analysis of the density", "program": "our DFT code", "known_error": "In our tests on ten compounds of lanthanides with 4f in the core, our DFT code's charge on the lanthanide was 0.03 to 0.08 e higher than VASP's, and no other element's differed by more."}, "notes": ["A Bader charge is not an oxidation state: in a salt it's usually smaller, and in an alloy it also counts how the atoms share the space.", "Our own script averages the atoms' charges, and gives any maximum of the density on a bond between two like atoms of a non-metal or metalloid to those atoms.", "Electrons between the atoms, as in an electride, count as an atom's unless the density has a maximum there.", "The remaining notes are on the crystal's structure and ground state.", "Ho is calculated as trivalent, with its 4f electrons held in the core, so their moment and levels are left out. Its PAW file is pslibrary's, regenerated with an added f projector that was set by agreement with VASP."], "caution": "The crystal's structure or ground state is in some doubt; see the notes after the results.", "structure": {"cell": {"a": 3.867, "b": 14.139, "c": 3.619}, "sites": [["Ho", "4i", 0, 0.1387, 0], ["Ni", "4j", 0, 0.3005, 0.5], ["In", "2c", 0.5, 0, 0.5]], "relaxed_in": "r²SCAN", "starting_structure": "a calculated one from the Materials Project"}, "values": {"mean_charges_e": {"Ho": 1.46, "Ni": -1.03, "In": -0.85}, "mean_basin_volumes_Å3": {"Ho": 16.8, "Ni": 17.8, "In": 29.7}}, "ground_state": {"method": "r²SCAN", "program": "our DFT code", "energy_above_hull_meV_per_atom": 0, "magnetic_order_without_4f_moments": "none"}, "notes_on_the_results": {"notes": ["The remaining notes are on the crystal's structure and ground state.", "Learned potentials relaxed some other structures of this formula and put them higher, and DFT didn't calculate them, so one may still be lower."]}, "run_times": {"this_property": ["Our DFT code, r²SCAN single point with Bader charges (5 atoms, 896 k-points): 22 s on 4 vCPUs (AMD EPYC)."]}}